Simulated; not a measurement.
{"formula": "Ge3SCl4", "space_group": "Cc", "property": "spin–orbit splittings at the band edges", "method": {"name": "r²SCAN with spin–orbit coupling", "program": "dft", "known_error": "In our tests on 11 semiconductors with no atom heavier than tellurium, r²SCAN's split-off energies were typically 5% under the measured ones (in Carrier and Wei, arXiv:cond-mat/0403409), while its gaps are usually too narrow, and its spin splittings have had only one test against measurement (Sakano et al., arXiv:1205.3005)."}, "notes": ["The bands, and so the gap, were made self-consistent with spin–orbit coupling, with no atom moved.", "Coordinates of k are in the reciprocal axes of the conventional cell.", "The remaining notes are on the crystal's structure and ground state.", "The gap of a halide in r²SCAN+rVV10 is typically 25 to 35% too narrow, by our tests."], "structure": {"cell": {"a": 15.136, "b": 6.556, "c": 10.279, "beta": 124.18}, "sites": [["Ge", "4a", 0, 0.0614, 0], ["Ge", "4a", 0.0975, 0.4797, 0.6552], ["Ge", "4a", 0.2854, 0.0767, 0.9293], ["S", "4a", 0.4527, 0.2536, 0.0763], ["Cl", "4a", 0.0089, 0.2372, 0.2208], ["Cl", "4a", 0.1872, 0.3916, 0.9255], ["Cl", "4a", 0.232, 0.1768, 0.6756], ["Cl", "4a", 0.3349, 0.3028, 0.3206]], "relaxed_in": "r²SCAN+rVV10", "starting_structure": "a calculated one from the Alexandria database"}, "values": {"r²SCAN_gap_without_the_coupling_eV": 3.02, "r²SCAN_gap_with_the_coupling_eV": 3.01, "valence_top_at": "near k = (0.5, 0.49, 0)", "conduction_bottom_at": "near k = (1, 0.31, 0)", "valence_spin_splitting_meV": 1, "valence_spin_splitting_coefficient_α_eV_Å": "under 0.05", "conduction_spin_splitting_meV": 14}, "ground_state": {"method": "r²SCAN+rVV10", "program": "dft", "energy_above_hull_meV_per_atom": 83, "magnetic_order": "none"}, "notes_on_the_results": {"notes": ["Without the coupling, neither edge is a threefold level that lies clear of the other bands, so no split-off energy is given.", "Spins at the valence edge: the band's two branches lie within 1 meV of each other. Near the zone-boundary point k = (0.5, 0.5, 0) they have no splitting that is linear in k, or one with a coefficient under 0.05 eV Å. The fit gives about 0.039, which is too small to be resolved here.", "Spins at the conduction edge: the band's two branches lie 14 meV apart, with their spins roughly along [1 0 −3]. The edge is a valley away from the k-points at which time reversal makes them meet, so it has no linear coefficient. Of such points the band comes nearest to the edge at Γ, 102 meV higher, near which its branches part by 2αk, with α of 0.13 eV Å along [0 1 0], 0.07 roughly along [1 0 3], and next to nothing at right angles to both."]}, "run_times": {"this_property": ["r²SCAN single point (16 atoms, 24 k-points): 15 s on 4 vCPUs (Intel Xeon).", "r²SCAN single point (16 atoms, 96 k-points): 10 s on 16 vCPUs (Intel Xeon).", "r²SCAN single point with band energies, 2 runs (16 atoms, 24 k-points): 16 s (bands at 52 k-points) and 29 s (bands at 66 k-points) on 16 vCPUs (Intel Xeon).", "r²SCAN+SOC single point with band energies (16 atoms, 24 k-points, with a search for the band edges over many further k-points): 87 s on 16 vCPUs (Intel Xeon).", "Together these used 39 vCPU-minutes."]}}